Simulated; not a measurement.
{"formula": "La3AlGe", "space_group": "Fmmm", "property": "relaxed structure and formation energy", "method": {"name": "r²SCAN", "program": "dft", "known_error": "On alloys and other crystals with few anions or none in our tests, it missed measured formation enthalpies by 0.05 eV per atom and volumes by 1.5% on average. Its competing phases and elements may have used any of our builds. Put on one zero, their energies agreed within 0.13 meV per atom in nine of ten, but about one magnetic run in fifty ended in another state."}, "notes": ["A learned potential took the relaxation's first steps, and DFT finished it. No distortion of lower symmetry was looked for, except any that an order of spins or orbitals brings, so the crystal may be unstable against one.", "The hull is built from a list of measured and predicted phases of these elements, in the same method. Most of those were relaxed by a learned potential and then loosely by DFT, which in a few left the potential's cell as it was.", "The states at the Fermi level are averaged over about 0.1 eV.", "A label such as La1 counts that element's sites, in the structure's order.", "The formation energy is relative to double hcp La, fcc Al and diamond Ge.", "Our list of phases has no other structure of this formula, so none was compared."], "values": {"formation_energy_eV_per_atom": -0.604, "energy_above_hull_meV_per_atom": 44, "cohesive_energy_eV_per_atom": 4.46, "band_gap_eV": 0.0, "states_at_fermi_level_per_eV_per_atom": 0.55, "unenhanced_sommerfeld_coefficient_mJ_per_K2_per_mol_of_atoms": 1.3, "density_g_per_cm3": 5.99, "volume_Å3_per_atom": 28.65, "magnetic_order": "none", "dimensions_of_bonding": 3, "is_polar": false, "nearest_neighbours_Å": {"Al–Al": 2.64, "La–Ge": 3.14, "La–La": 3.17}, "neighbours": {"La1": "4 Ge at 3.14 Å, 6 La (2 at 3.29, 2 at 4.03 and 2 at 4.15 Å) and 2 Al at 3.44 Å", "La2": "6 La (2 at 3.17 to 3.29 and 4 at 3.69 to 4.03 Å), 2 Ge at 3.20 Å and 4 Al (2 at 3.36 and 2 at 3.54 Å)", "Al": "1 Al at 2.64 Å and 10 La (4 at 3.36, 2 at 3.44 and 4 at 3.54 Å)", "Ge": "8 La (4 at 3.14 and 4 at 3.20 Å)"}, "shortest_distances_of_other_pairs_Å": {"Ge–Ge": 3.64}, "lowest_mixture_of_other_formulas": [{"formula": "La4Ge3", "space_group": "I-43d", "share_of_atoms": 0.467, "formation_energy_eV_per_atom": -0.974, "structure_is_by_analogy": true}, {"formula": "La3Al", "space_group": "P6_3/mmc", "share_of_atoms": 0.267, "formation_energy_eV_per_atom": -0.259, "structure_is_from": "the Materials Project"}, {"formula": "LaAl", "space_group": "Cmcm", "share_of_atoms": 0.267, "formation_energy_eV_per_atom": -0.466, "structure_is_from": "the Materials Project"}], "energy_above_that_mixture_meV_per_atom": 44}, "structure": {"cell": {"a": 7.276, "b": 9.444, "c": 16.678}, "sites": [["La", "8i", 0, 0, 0.1903], ["La", "16m", 0, 0.1954, 0.4051], ["Al", "8g", 0.1812, 0, 0], ["Ge", "8f", 0.25, 0.25, 0.25]], "relaxed_in": "r²SCAN", "before_relaxation": {"source": "a calculated one from the Alexandria database", "space_group": "Fmmm", "cell": {"a": 7.213, "b": 9.492, "c": 16.741}, "sites": [["La", "8i", 0, 0, 0.1896], ["La", "16m", 0, 0.1944, 0.4046], ["Al", "8g", 0.1824, 0, 0], ["Ge", "8f", 0.25, 0.25, 0.25]]}}, "notes_on_the_results": {"notes": ["The relaxed crystal is itself among the listed phases, one from Alexandria.", "No lower state came from starting with parallel or opposed spins. The first, coarse run had moments, which died in the relaxation."]}, "run_times": {"relaxation_and_ground_state": ["The learned potential PET-MAD, first guess at the structure, which DFT may not use (10 atoms): 11 s on 4 vCPUs (Intel Xeon).", "r²SCAN single point, 10 runs (10 atoms): from 8 s (135 k-points, light settings) to 32 s (135 k-points, spin-polarised, light settings) on 4 vCPUs (AMD EPYC), summing to 3.7 min.", "r²SCAN single point, 3 runs (spin-polarised, light settings): from 13 s (10 atoms, 135 k-points) to 17 s (20 atoms, 64 k-points) on 16 vCPUs (AMD EPYC), summing to 46 s.", "r²SCAN relaxation (10 atoms, 189 k-points, spin-polarised, 5 steps): 29 s on 16 vCPUs (AMD EPYC).", "r²SCAN single point with band energies (10 atoms, 189 k-points, bands at 137 k-points): 13 s on 16 vCPUs (AMD EPYC).", "Together these used 39 vCPU-minutes."]}}